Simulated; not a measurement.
{"title": "On HfF₄(100), one Hf atom takes 2 CH₃COO in exchange for the surface's halide", "sort": "ligand exchange", "process": "A model of a step in thermal atomic layer etching. Materials and reagents are varied systematically, so this pair needn't be a known or workable etch.", "surface": "HfF₄(100). The reacting atom is one of the top Hf atoms, chosen for its low coordination. It starts with 6 F as neighbours, of which 1 F is terminal.", "notation": "Each energy is that of its equation's right side less the left, so it's negative where energy is released. What isn't in square brackets is a gas.", "series": [{"series": "On fluorides and fluorinated surfaces, a metal atom takes 2 CH₃COO in exchange for the surface's halide", "what_changes": "the surface", "here": "HfF₄(100)"}, {"series": "On HfF₄(100), one Hf atom takes 2 of an anionic ligand in exchange for the surface's halide", "what_changes": "the ligand", "here": "CH₃COO"}, {"series": "On HfF₄(100), one Hf atom takes one CH₃COO after another", "what_changes": "their number", "here": 2}], "method": {"slab": "The slab was cut from the crystal, at r²SCAN+rVV10's lattice, as a stoichiometric and nonpolar one whose ending the learned potential PET-MAD chose. Both its sides were relaxed in r²SCAN+rVV10 before its lowest atoms were held. For this record DFT relaxed all but the 54 held atoms of the slab's 160 (Hf₃₂F₁₂₈), in a periodic cell of 12.51 by 12.51 Å at 104° (1.52 nm²) that is 32.5 Å high.", "dft": "Plane-wave PAW DFT in our DFT code, with a cutoff of 570 eV (around which the plane waves fade out), the Γ point alone, Gaussian smearing of 0.02 eV and a dipole correction. Each gas is one molecule in a box, at the same cutoff. Structures were converged on r²SCAN+rVV10's own forces, to 0.03 eV/Å unless a doubt says otherwise, by our optimiser, in which a learned potential only chooses the next point. Each energy is then a single point with a search for lower electronic states, magnetic ones included. The values in HSE06-D3(BJ), rev-vdW-DF2, RPBE and ωB97M-V are such single points on r²SCAN+rVV10's structures, and not those methods' own minima or saddles. RPBE has no dispersion term, so can put a state that dispersion binds, as it does a large adsorbed molecule, far too high.", "search": "Each changed surface was searched with the potential PET-MAD-S 1.6, learned from r²SCAN without spin, with D3(BJ) added, in 144 to 480 relaxations from random starts, short hot dynamics, ligands placed anew and hops of anions. Only forms in which every ligand is whole and bonded to the reacting atom, and no other metal atom has moved by over 1.6 Å, were counted. Those counts include a deeper search, from new starts and with more moves of anions, for the surface with 2 CH₃COO on its Hf atom and 2 F fewer and the surface without its Hf atom and 4 F. The vacancy was also searched without the limit on moves, which gained 0.1 eV at most. Molecules' shapes and spins were searched with the learned potential OrbMol-v2. DFT relaxed the lowest one or few of each, and its own lowest is given. A lower form may exist.", "crystal": "The bulk crystal is HfF₄ in the space group C2/c, relaxed in r²SCAN+rVV10, with a 3×3×4 mesh of k-points."}, "known_errors": ["This sort missed our check against the temperatures at which chlorosilanes and TiCl₄ begin to etch fluoride powders, which tests only an order. Over 17 cases, the energy of an atom's whole removal from one flat face in r²SCAN+rVV10 put 28 of 38 like pairs (74%) in the measured order, where the mark was 75% and chance gives 50%. Those cases rest on seven slabs, and no other ligand or sort of surface was tested.", "A search with twice the effort and another seed led DFT to a form of one of the changed surfaces over 0.1 eV lower in 11 of 46 repeated cases (by up to 1.33 eV). Those repeats were made without any deeper search. On halides, slabs with 1.5 to 2.1 times the atoms changed 12 cases' energies by 0.076 eV on average (2.1% of their mean size), and by at most 0.22. VASP, on the same structures and where it found the same total moments, changed 26 cases' energies by 0.035 eV on average (1.3% of their mean size), and by at most 0.18. A finer k-mesh changed 24 cases' energies by 0.007 eV on average (0.2% of their mean size), and by at most 0.08.", "With two or more ligands on the atom, one search alone can miss a far lower form. ", "Molecules and crystals passed our check of the changes between like cases, against measured or tabulated enthalpies, which include the vibrations that these energies lack. r²SCAN+rVV10's mean errors, with their shares of the enthalpies' mean size, were 0.17 eV (5%) for 19 sublimations of halides, 0.10 eV (9%) for 13 gaseous dimers and adducts, 0.31 eV (33%) for 9 gas reactions that each exchange two to four F for Cl (half of it from InF₃ alone) and 0.33 eV (35%) for 4 reactions that form gaseous acetylacetonates. In the first two groups its values mostly lie above the enthalpies. On r²SCAN+rVV10's structures the four shares were 4, 8, 50 and 52% in HSE06-D3(BJ); 11, 10, 39 and 46% in rev-vdW-DF2; 43, 42, 41 and 53% in RPBE; 4, 5, 35 and 24% in ωB97M-V.", "Energies are electronic ones, extrapolated to no smearing, with no zero-point, thermal or entropy terms and no spin–orbit coupling. They hold for this slab and coverage, and the slab's size wasn't varied for this case.", "These are differences between minima. No barrier was calculated, nor any decomposition of the ligands, and each gas is the one written molecule, though some would condense or form larger ones."], "values": [{"quantity": "energy to take up the last ligand from its acid", "definition": "[the surface with 1 CH₃COO on its Hf atom and 1 F fewer] + CH₃COOH → [the surface with 2 CH₃COO on its Hf atom and 2 F fewer] + HF", "eV": {"r²SCAN+rVV10": -0.53, "HSE06-D3(BJ)": -0.49, "rev-vdW-DF2": -0.31, "RPBE": 0.44, "ωB97M-V": -0.6}, "agreement": "The 4 methods with dispersion agree on the sign, and span 0.29 eV, or 55% of r²SCAN+rVV10's value. RPBE, without dispersion, has the opposite sign to r²SCAN+rVV10."}, {"quantity": "energy for the atom to leave with its ligands", "definition": "[the surface with 2 CH₃COO on its Hf atom and 2 F fewer] → [the surface without its Hf atom and 4 F] + HfF₂(CH₃COO)₂", "eV": {"r²SCAN+rVV10": 5.06, "HSE06-D3(BJ)": 4.61, "rev-vdW-DF2": 3.85, "RPBE": 0.84, "ωB97M-V": 5.15}, "agreement": "The 4 methods with dispersion agree on the sign, and span 1.30 eV, or 26% of r²SCAN+rVV10's value. RPBE, without dispersion, has the same sign as r²SCAN+rVV10."}, {"quantity": "energy for the atom to leave as its plain halide", "definition": "[the starting surface] → [the surface without its Hf atom and 4 F] + HfF₄", "eV": {"r²SCAN+rVV10": 3.65, "HSE06-D3(BJ)": 3.23, "rev-vdW-DF2": 2.69, "RPBE": 0.81, "ωB97M-V": 3.69}, "agreement": "The 4 methods with dispersion agree on the sign, and span 1.00 eV, or 27% of r²SCAN+rVV10's value. RPBE, without dispersion, has the same sign as r²SCAN+rVV10."}, {"quantity": "energy of the whole removal from this site", "definition": "[the starting surface] + 2 CH₃COOH → [the surface without its Hf atom and 4 F] + HfF₂(CH₃COO)₂ + 2 HF", "eV": {"r²SCAN+rVV10": 3.72, "HSE06-D3(BJ)": 3.33, "rev-vdW-DF2": 2.91, "RPBE": 1.4, "ωB97M-V": 3.69}, "agreement": "The 4 methods with dispersion agree on the sign, and span 0.81 eV, or 22% of r²SCAN+rVV10's value. RPBE, without dispersion, has the same sign as r²SCAN+rVV10."}, {"quantity": "energy of the whole removal from the bulk crystal", "definition": "[one Hf atom's share of the bulk crystal] + 2 CH₃COOH → HfF₂(CH₃COO)₂ + 2 HF", "eV": {"r²SCAN+rVV10": 2.79, "HSE06-D3(BJ)": 2.49, "rev-vdW-DF2": 2.2, "RPBE": 1.08, "ωB97M-V": 2.78}, "agreement": "The 4 methods with dispersion agree on the sign, and span 0.59 eV, or 21% of r²SCAN+rVV10's value. RPBE, without dispersion, has the same sign as r²SCAN+rVV10."}], "states": {"about": "All of these are r²SCAN+rVV10's, unless a key names another method. An atom's number is its place in the cell, and a bonded neighbour is any atom within about 1.3 times the sum of the covalent radii. A slab's gap and edges are those of the whole thin slab at its k-points, surface states and underside included, so they aren't the material's own. Where a molecule has no bound empty level, its LUMO is a state of its box. The dipole is the whole cell's, and is positive where its positive end is on top. Numbers differ from state to state. Positions are those of the reacting atom, its ligands and their bonded neighbours, or of the atoms around a vacancy, with the vacuum along +z.", "each": [{"state": "the starting surface", "formula": "Hf₃₂F₁₂₈", "bonded_neighbours_Å": {"Hf30": "F148 1.87, F128 2.01, F134 2.02, F117 2.02, F139 2.04, F109 2.11"}, "bonds_that_tie_it_to_the_surface_Å": {"Hf30": [2.01, 2.02, 2.02, 2.04, 2.11]}, "bader_charges_e": {"Hf30": 2.91}, "gap_eV": {"r²SCAN+rVV10": 6.05, "HSE06-D3(BJ)": 7.61}, "band_edges_from_the_vacuum_eV": {"r²SCAN+rVV10": {"highest_filled": -10.83, "lowest_empty": -4.78}, "HSE06-D3(BJ)": {"highest_filled": -11.99, "lowest_empty": -4.38}}, "dipole_e_Å": 0.0, "positions_Å": "Hf30 4.20 6.51 17.83; F109 5.38 6.00 16.17; F117 4.10 4.52 18.15; F128 5.95 7.34 18.35; F134 3.69 8.34 17.14; F139 2.76 6.08 16.46; F148 3.32 6.80 19.46"}, {"state": "the surface with 1 CH₃COO on its Hf atom and 1 F fewer", "formula": "Hf₃₂C₂H₃O₂F₁₂₇", "other_starts_relaxed_by_dft_lie_higher_by_eV": [0.33, 0.44], "bonded_neighbours_Å": {"Hf30": "F147 1.88, F117 2.08, F133 2.09, F128 2.10, F109 2.11, F138 2.12, O160 2.11"}, "bonds_that_tie_it_to_the_surface_Å": {"Hf30": [2.08, 2.09, 2.1, 2.11, 2.12]}, "ligands'_bonds_to_metal_atoms_Å": ["CH₃COO: O160–Hf30 2.11, O163–Hf21 2.07"], "rise_from_its_starting_place_Å": 0.02, "bader_charges_e": {"Hf30": 2.92, "O160": -1.28, "O163": -1.26, "sum over the ligands": -0.63}, "gap_eV": {"r²SCAN+rVV10": 4.89, "HSE06-D3(BJ)": 6.28}, "dipole_e_Å": 0.42}, {"state": "the surface with 2 CH₃COO on its Hf atom and 2 F fewer", "formula": "Hf₃₂C₄H₆O₄F₁₂₆", "other_starts_relaxed_by_dft_lie_higher_by_eV": [0.15, 0.34, 0.38], "bonded_neighbours_Å": {"Hf30": "F109 2.03, F133 2.05, F117 2.07, F128 2.08, F138 2.09, O169 2.05, O159 2.08"}, "bonds_that_tie_it_to_the_surface_Å": {"Hf30": [2.03, 2.05, 2.07, 2.08, 2.09]}, "ligands'_bonds_to_metal_atoms_Å": ["CH₃COO: O159–Hf30 2.08, O162–Hf21 2.14", "CH₃COO: O166–Hf24 2.15, O169–Hf30 2.05"], "rise_from_its_starting_place_Å": -0.05, "bader_charges_e": {"Hf30": 2.92, "O159": -1.27, "O162": -1.27, "O166": -1.28, "O169": -1.26, "sum over the ligands": -1.27}, "gap_eV": {"r²SCAN+rVV10": 5.06, "HSE06-D3(BJ)": 6.46}, "band_edges_from_the_vacuum_eV": {"r²SCAN+rVV10": {"highest_filled": -8.78, "lowest_empty": -3.72}, "HSE06-D3(BJ)": {"highest_filled": -9.76, "lowest_empty": -3.29}}, "dipole_e_Å": 0.9, "positions_Å": "Hf21 7.61 8.65 17.87; Hf24 2.95 2.77 17.83; Hf30 4.29 6.53 17.78; F109 5.47 6.07 16.19; F117 4.19 4.46 17.82; F128 5.62 8.13 17.78; F133 3.31 8.25 17.27; F138 2.89 6.04 16.31; O159 5.73 5.98 19.18; C160 7.00 5.98 19.39; C161 7.54 5.08 20.44; O162 7.79 6.71 18.73; H163 6.84 4.28 20.66; H164 8.51 4.70 20.14; H165 7.69 5.69 21.34; O166 1.82 4.32 18.80; C167 1.88 5.42 19.40; C168 0.88 5.73 20.45; O169 2.79 6.30 19.15; H170 0.87 6.79 20.69; H171 -0.11 5.40 20.12; H172 1.13 5.15 21.33"}, {"state": "CH₃COOH", "formula": "C₂H₄O₂", "bonded_neighbours_Å": {"H1": "O2 0.97"}, "bader_charges_e": {"H1": 0.59, "O5": -1.23}}, {"state": "HF", "formula": "HF", "bonded_neighbours_Å": {"H1": "F2 0.92"}, "bader_charges_e": {"H1": 0.72, "F2": -0.72}}, {"state": "the surface without its Hf atom and 4 F", "formula": "Hf₃₁F₁₂₄", "other_starts_relaxed_by_dft_lie_higher_by_eV": [0.05, 0.13, 0.31], "bonded_neighbours_Å": {"F136": "Hf30 1.91", "F115": "Hf24 1.88", "Hf21": "F126 1.88, F138 1.89, F108 2.01, F109 2.11, F125 2.13, F112 2.14", "Hf24": "F115 1.88, F140 1.89, F141 2.03, F116 2.07, F121 2.11, F130 2.13", "Hf29": "F143 1.86, F129 2.03, F123 2.05, F128 2.06, F127 2.06, F137 2.08", "Hf22": "F52 2.02, F50 2.03, F112 2.04, F53 2.04, F45 2.08, F118 2.08, F111 2.09", "F126": "Hf21 1.88", "Hf25": "F139 1.88, F131 1.91, F122 2.13, F141 2.14, F117 2.15, F114 2.16, F108 2.20"}, "gap_eV": {"r²SCAN+rVV10": 5.8, "HSE06-D3(BJ)": 7.39}, "dipole_e_Å": -0.1, "positions_Å": "Hf21 -1.84 -3.47 17.81; Hf22 -2.16 -6.42 15.01; Hf24 2.93 2.53 17.92; Hf25 -0.41 0.39 17.89; Hf29 2.57 10.26 16.90; F115 2.97 4.06 19.01; F126 -1.27 -4.56 19.22; F136 2.88 6.15 16.21"}, {"state": "HfF₂(CH₃COO)₂", "formula": "HfC₄H₆O₄F₂", "other_starts_relaxed_by_dft_lie_higher_by_eV": [0.1], "bonded_neighbours_Å": {"Hf1": "F3 1.90, F2 1.90, O4 2.13, O11 2.13, O14 2.24, O7 2.24, C12 2.55, C5 2.55"}, "bader_charges_e": {"Hf1": 2.78, "F2": -0.7, "F3": -0.7, "O4": -1.25, "O7": -1.25, "O11": -1.25, "O14": -1.25}, "homo_lumo_gap_eV": {"r²SCAN+rVV10": 5.9, "HSE06-D3(BJ)": 7.28}, "positions_Å": "Hf1 8.25 7.91 9.60; F2 9.95 7.08 9.41; F3 7.06 6.48 9.23; O4 7.84 8.00 11.68; C5 8.52 9.09 11.84; C6 8.59 9.71 13.19; O7 9.08 9.58 10.83; H8 9.29 10.54 13.19; H9 8.87 8.96 13.93; H10 7.59 10.07 13.46; O11 8.37 9.07 7.82; C12 7.31 9.74 8.09; C13 6.85 10.81 7.17; O14 6.69 9.46 9.16; H15 7.59 11.62 7.18; H16 6.83 10.42 6.15; H17 5.88 11.19 7.47"}, {"state": "HfF₄", "formula": "HfF₄", "bonded_neighbours_Å": {"Hf1": "F5 1.89, F2 1.89, F4 1.89, F3 1.89"}, "bader_charges_e": {"Hf1": 2.78, "F5": -0.69}}]}, "run_times": ["r²SCAN+rVV10 relaxation in our DFT code, with the learned potential PET-MAD choosing the steps, 16 runs (155 to 172 atoms): 59 to 453 s each on 16 vCPUs (AMD EPYC, Intel Xeon).", "r²SCAN+rVV10 single point in our DFT code, with a search for lower electronic states, 16 runs (155 to 172 atoms): 144 to 876 s each on 16 vCPUs (AMD EPYC, Intel Xeon, Intel Xeon Platinum 8488C).", "search for low forms with the learned potential PET-MAD and D3(BJ), 5 runs (155 to 172 atoms): 1,675 to 5,680 s each on 16 vCPUs (AMD EPYC, Intel Xeon).", "search for low forms with the learned potential PET-MAD and D3(BJ), 3 runs (155 to 160 atoms): 2,916 to 3,122 s each on 32 vCPUs (AMD EPYC).", "rev-vdW-DF2 single point in our DFT code, with a search for lower electronic states, 5 runs (155 to 172 atoms): 68 to 219 s each on 16 vCPUs (AMD EPYC, Intel Xeon).", "RPBE single point in our DFT code, with a search for lower electronic states, 5 runs (155 to 172 atoms): 55 to 144 s each on 16 vCPUs (AMD EPYC, Intel Xeon).", "HSE06-D3(BJ) single point in our DFT code, with a search for lower electronic states, 2 runs (155 to 160 atoms): 26 to 29 s each on one H200.", "ωB97M-V single point in our DFT code, with a search for lower electronic states, 2 runs (155 to 160 atoms): 72 to 75 s each on one H200.", "HSE06-D3(BJ) single point in our DFT code, with a search for lower electronic states (166 atoms): 2,589 s on 16 vCPUs (Intel Xeon).", "a run of our DFT code that needed more memory (166 atoms): 1,228 s on 16 vCPUs (AMD EPYC).", "ωB97M-V single point in our DFT code, with a search for lower electronic states, 3 runs (155 to 172 atoms): 77 to 102 s each on one H100.", "HSE06-D3(BJ) single point in our DFT code, with a search for lower electronic states, 2 runs (155 to 172 atoms): 26 to 31 s each on one H100.", "search for a molecule's low forms with the learned potential OrbMol-v2, 4 runs (2 to 17 atoms): 14 to 44 s each on 8 vCPUs (AMD EPYC, Intel Xeon).", "r²SCAN+rVV10 relaxation of a molecule in our DFT code, with the learned potential OrbMol-v2 choosing the steps, 5 runs (2 to 17 atoms): 12 to 113 s each on 16 vCPUs (AMD EPYC, Intel Xeon).", "r²SCAN+rVV10 single point of a molecule in our DFT code, with a search for lower electronic states, 3 runs (2 to 8 atoms): 32 to 57 s each on 8 vCPUs (AMD EPYC).", "rev-vdW-DF2 single point of a molecule in our DFT code, with a search for lower electronic states, 3 runs (2 to 8 atoms): 18 to 25 s each on 8 vCPUs (AMD EPYC).", "RPBE single point of a molecule in our DFT code, with a search for lower electronic states, 3 runs (2 to 8 atoms): 9 to 12 s each on 8 vCPUs (AMD EPYC).", "HSE06-D3(BJ) single point of a molecule in our DFT code, with a search for lower electronic states, 2 runs (2 to 8 atoms): 19 to 28 s each on 8 vCPUs (AMD EPYC).", "ωB97M-V single point of a molecule in our DFT code, with a search for lower electronic states, 2 runs (2 to 8 atoms): 66 to 117 s each on 8 vCPUs (AMD EPYC).", "r²SCAN+rVV10 single point of a molecule in our DFT code, with a search for lower electronic states, 2 runs (17 atoms): 72 to 92 s each on 16 vCPUs (AMD EPYC, Intel Xeon).", "rev-vdW-DF2 single point of a molecule in our DFT code, with a search for lower electronic states (17 atoms): 73 s on 16 vCPUs (Intel Xeon).", "RPBE single point of a molecule in our DFT code, with a search for lower electronic states (17 atoms): 60 s on 16 vCPUs (Intel Xeon).", "HSE06-D3(BJ) single point of a molecule in our DFT code, with a search for lower electronic states (17 atoms): 133 s on 16 vCPUs (Intel Xeon).", "ωB97M-V single point of a molecule in our DFT code, with a search for lower electronic states (17 atoms): 251 s on 16 vCPUs (AMD EPYC).", "HSE06-D3(BJ) single point of a molecule in our DFT code, with a search for lower electronic states (5 atoms): 11 s on one H200.", "ωB97M-V single point of a molecule in our DFT code, with a search for lower electronic states (5 atoms): 17 s on one H100.", "r²SCAN+rVV10 single point of the bulk crystal in our DFT code, with a search for lower electronic states (30 atoms): 32 s on 16 vCPUs (AMD EPYC).", "rev-vdW-DF2 single point of the bulk crystal in our DFT code, with a search for lower electronic states (30 atoms): 13 s on 16 vCPUs (AMD EPYC).", "RPBE single point of the bulk crystal in our DFT code, with a search for lower electronic states (30 atoms): 12 s on 16 vCPUs (AMD EPYC).", "HSE06-D3(BJ) single point of the bulk crystal in our DFT code, with a search for lower electronic states (30 atoms): 26 s on one H200.", "ωB97M-V single point of the bulk crystal in our DFT code, with a search for lower electronic states (30 atoms): 43 s on one H200."]}